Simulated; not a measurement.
{"subject": "A step of wet etching: the Si–O bond of Si–OH at a corner of the cage Si₄O₆, whose other corners bear H, attacked in water by F⁻, with 3 further water molecules", "context": "The cluster is a free molecule that stands for one site of SiO₂, with no lattice to hold it. The etchant is met in ammonium fluoride and buffered HF. Clusters and etchants are crossed systematically, so this needn't be a workable etch, and one step's rate isn't a film's etch rate.", "cluster_smiles": "O1[SiH]2O[SiH]3O[SiH]1O[Si:1]([OH:2])(O2)O3", "etchant_smiles": "[F-:3]", "numbered_atoms": "1 is the centre, 2 leaves it, and 3 or an atom like it attacks. Protons on N, O, S and halogens are free to move, so the names are of the starting forms.", "total_charge": -1, "method": {"search": "A learned potential (OrbMol-v2), with a correction for the solvent that we fitted to DFT, searched at random for the complexes, intermediates and saddles, with protons passing directly or by way of the other molecules. It kept only paths on which the named etchant breaks the named bond, though a water may bind the centre too, and which leave the cluster's other bonds whole. So an attack by another of the molecules, on another bond or on a capping group may be faster. Most of that search ran on a quicker network that we taught to copy the potential, which then refined the lowest. All structures are closed shells, so no path by way of radicals, or of the solid's own electrons and holes, was searched.", "structures_and_vibrations": "B3LYP-D4 in PySCF, in a C-PCM continuum of water with SMD's radii (but at least 2 Å for metals), then converged the lowest candidates, followed each saddle downhill to both its ends by relaxations in short steps, and gave the vibrations, by differences of its forces. Its basis is def2-SVP on H to F, and def2-TZVP on heavier atoms without the main groups' f functions, with diffuse functions on N, chalcogens and halogens. Every structure, vibration and energy here is from DFT or beyond. ", "energies": "Final energies are single points by PySCF, in the def2-TZVPD basis with density fitting, in SMD's continuum of water at 25 °C, with SMD18's radii for Br and I and at least 2 Å for each metal. Elements past Kr have def2's scalar-relativistic core potentials, and there is no other relativity, no spin–orbit coupling and no counterpoise correction. The second continuum is C-PCM, with 1.2 times the van der Waals radii (1.32 Å for H, and at least 2.4 Å for metals) and no surface tensions. The values in a vacuum are on the same structures. There most ions with two or more negative charges don't bind their last electrons, which only the basis holds in. CCSD(T) is a composite estimate of its basis limit in a vacuum, with ωB97M-V's solvation energy added: Hartree–Fock in quadruple zeta, MP2's correlation extrapolated from triple and quadruple zeta (both by PySCF), and Psi4's DLPNO-CCSD(T) less its local MP2 in triple zeta, with its normal cut-offs, but for a tight one on pairs and looser ones on triples. The bases are jun-cc-pV(n+d)Z for H, B to F and Al to Cl, cc-pwCVnZ for the d block, and aug-cc-pwCVnZ less its highest diffuse shell for the heavier p block, with core potentials from Cu on. The d block's outer cores and the heavier p block's d shells are correlated, and other cores are frozen. On 14 small reactions of ours, the local approximation was 0.014 eV (0.6% of their mean size) from canonical CCSD(T) on average, and at most 0.04 eV (3%), and bound every complex a little too weakly.", "charges_and_bond_orders": "Charges, Wiberg's bond orders (both in intrinsic atomic orbitals) and frontier levels are ωB97M-V's in SMD. Atoms are numbered by their lines in that point's own structure, and angles are in degrees.", "free_energies": "A free energy adds to each method's energy the zero-point and thermal terms of a rigid rotor and harmonic oscillator, with Grimme's free-rotor entropy for soft modes, at 1 mol/L. Each state is the lowest arrangement that was found for it, with no symmetry number or entropy of conformers, so values are for one bond. Changes of conformer and of hydrogen bonds, the moves of protons away from an intermediate's centre or within the reactants' and products' complexes, and a metal's uptake of water are all taken to be fast.", "barriers_and_rates": "The barrier is the largest rise in free energy along the path, from the separate reactants, their complex, or any intermediate that is reached before that rise's top. B3LYP-D4, with estimated thermal terms, judges which minima off the path are so reached. But where such a minimum seemed deep enough to raise the barrier, and its way in lay within about 30 kJ/mol of that top, ωB97M-V at 25 °C settles it for all methods. Every method's barrier is along the path that is lowest by ωB97M-V, which needn't be its own lowest. Rates are Eyring's, with no tunnelling or recrossing. The continuum is that of pure water at 25 °C at every temperature, which is a rough stand-in for a hot or concentrated bath, and its own entropy is counted in the energy. Bringing molecules together costs a gas's entropy here, so a barrier from the separate reactants probably grows too fast with temperature, by roughly 15 kJ/mol in 100 K, and these rates give no reliable activation energy."}, "known_errors": "These calculations missed their check against measurements, in every method. On 31 measured rates of molecules in water, ωB97M-V's barriers are 13 kJ/mol (17%) off on average, which is over a hundredfold in rate. It orders 49 of 53 clearly different pairs of molecules' rates rightly, but its differences are about as far off as the measured ones are large. Against 19 etch rates of Si, Ge and their compounds, each taken as one site's barrier, it's 27 kJ/mol (30%) off, and orders only 16 of 21 clear pairs rightly, so it doesn't predict selectivities. Its 22 activation energies are 30 kJ/mol (51%) too low on average. No molecule tested an oxidation, fluoride's attack on Si, or any bond of Si or Ge but Si–O, and nothing tested HfO₂, ZrO₂, a low-k film or any III–V compound but AlN. For Si–O bonds, ωB97M-V's barriers are 13 kJ/mol (19%) too high on average for four methylsiloxanes with H₃O⁺ and OH⁻, but 30 (30%) too low against six etch rates of silica. In our own tests, three new searches in place of the one, with an earlier and less thorough way of following them up, moved 102 barriers by 4 kJ/mol (6%) on average, 13 of them by over 10, and by at most 26. Converging and vibrating the structures again in a triple-zeta basis on every atom moved 21 smaller cases' barriers by 1.2 kJ/mol (1.4%) on average, and by at most 4. The forces leave out the grid's response. Adding it, on a finer grid, moved 34 structures' free energies by 0.3 kJ/mol on average (0.4% of a typical barrier), and by at most 3.", "separate_reactants": {"about": "The zero of every level is the cluster alone at 1 mol/L, and the etchant together with its waters at 1 mol/L, each in the continuum.", "cluster": {"centre": "Si2", "centre's_charge": 1.95, "centre's_neighbours": [{"atoms": "Si2–O1", "group": "OH, which leaves", "length_ang": 1.6, "bond_order": 0.84, "charge": -0.88, "hydrogen_bonds_accepted": 0}, {"atoms": "Si2–O3", "group": "O(Si)", "length_ang": 1.649, "bond_order": 0.7, "charge": -1.01, "hydrogen_bonds_accepted": 0, "angle_from_the_leaving_atom": 110}, {"atoms": "Si2–O10", "group": "O(Si)", "length_ang": 1.654, "bond_order": 0.69, "charge": -1.02, "hydrogen_bonds_accepted": 0, "angle_from_the_leaving_atom": 115}, {"atoms": "Si2–O11", "group": "O(Si)", "length_ang": 1.654, "bond_order": 0.69, "charge": -1.02, "hydrogen_bonds_accepted": 0, "angle_from_the_leaving_atom": 115}], "highest_filled_eV": -12.014, "lowest_empty_eV": 0.717}, "etchant_with_its_waters": {"molecules": "F⁻ + 3 H₂O", "highest_filled_eV": -11.043, "imaginary_modes_counted_as_real_per_cm": ["44i"]}}, "mechanism": "associative: the centre takes a new group, and the bond breaks afterwards", "lowest_path_found": [{"point": "the reactants' complex", "molecules": "Si₄H₄O₇ + F⁻ + 3 H₂O", "free_energy_at_25_C_kJ_per_mol": {"ωB97M-V": 13.2, "PBE0-D3(BJ)": 9.2, "r²SCAN-D4": 4.7, "LC-ωPBE-D3(BJ)": 16.8, "ωB97M-V in C-PCM": 9.0}, "energy_without_thermal_terms_by_ωB97M-V_kJ_per_mol": -59.5, "centre": "Si8", "centre's_charge": 1.92, "centre's_neighbours": [{"atoms": "Si8–O9", "group": "OH, which leaves", "length_ang": 1.582, "bond_order": 0.91, "charge": -0.93, "hydrogen_bonds_accepted": 0}, {"atoms": "Si8–O7", "group": "O(Si)", "length_ang": 1.667, "bond_order": 0.66, "charge": -1.01, "hydrogen_bonds_accepted": 1, "angle_from_the_leaving_atom": 115}, {"atoms": "Si8–O10", "group": "O(Si)", "length_ang": 1.667, "bond_order": 0.66, "charge": -1.01, "hydrogen_bonds_accepted": 1, "angle_from_the_leaving_atom": 115}, {"atoms": "Si8–O11", "group": "O(Si)", "length_ang": 1.653, "bond_order": 0.7, "charge": -1.01, "hydrogen_bonds_accepted": 0, "angle_from_the_leaving_atom": 114}]}, {"point": "saddle 1", "what": "Between the two ends of its descents, Si8–F12 forms.", "unstable_mode_per_cm": "155i", "that_mode_mostly_changes": ["Si8–F12"], "free_energy_at_25_C_kJ_per_mol": {"ωB97M-V": 31.8, "PBE0-D3(BJ)": 38.8, "r²SCAN-D4": 28.3, "LC-ωPBE-D3(BJ)": 40.5, "ωB97M-V in C-PCM": 30.6}, "energy_without_thermal_terms_by_ωB97M-V_kJ_per_mol": -41.8, "centre": "Si8", "centre's_charge": 1.91, "centre's_neighbours": [{"atoms": "Si8–O9", "group": "OH, which leaves", "length_ang": 1.617, "bond_order": 0.82, "charge": -0.89, "hydrogen_bonds_accepted": 0}, {"atoms": "Si8–O7", "group": "O(Si)", "length_ang": 1.659, "bond_order": 0.68, "charge": -1.01, "hydrogen_bonds_accepted": 0, "angle_from_the_leaving_atom": 121}, {"atoms": "Si8–O10", "group": "O(Si)", "length_ang": 1.687, "bond_order": 0.64, "charge": -1.02, "hydrogen_bonds_accepted": 0, "angle_from_the_leaving_atom": 102}, {"atoms": "Si8–O11", "group": "O(Si)", "length_ang": 1.66, "bond_order": 0.68, "charge": -1.01, "hydrogen_bonds_accepted": 0, "angle_from_the_leaving_atom": 121}, {"atoms": "Si8–F12", "group": "F", "length_ang": 2.416, "bond_order": 0.15, "charge": -0.68, "hydrogen_bonds_accepted": 2, "angle_from_the_leaving_atom": 74}]}, {"point": "intermediate 1", "what": "an adduct", "molecules": "Si₄H₄O₇F⁻ + 3 H₂O", "free_energy_at_25_C_kJ_per_mol": {"ωB97M-V": -1.9, "PBE0-D3(BJ)": 3.0, "r²SCAN-D4": -4.8, "LC-ωPBE-D3(BJ)": 5.9, "ωB97M-V in C-PCM": -4.1}, "energy_without_thermal_terms_by_ωB97M-V_kJ_per_mol": -81.8, "centre": "Si8", "centre's_charge": 1.9, "centre's_neighbours": [{"atoms": "Si8–O9", "group": "OH, which leaves", "length_ang": 1.673, "bond_order": 0.72, "charge": -0.86, "hydrogen_bonds_accepted": 1}, {"atoms": "Si8–O7", "group": "O(Si)", "length_ang": 1.691, "bond_order": 0.65, "charge": -1.02, "hydrogen_bonds_accepted": 0, "angle_from_the_leaving_atom": 125}, {"atoms": "Si8–O10", "group": "O(Si)", "length_ang": 1.834, "bond_order": 0.49, "charge": -1.03, "hydrogen_bonds_accepted": 1, "angle_from_the_leaving_atom": 88}, {"atoms": "Si8–O11", "group": "O(Si)", "length_ang": 1.711, "bond_order": 0.61, "charge": -1.01, "hydrogen_bonds_accepted": 1, "angle_from_the_leaving_atom": 126}, {"atoms": "Si8–F12", "group": "F", "length_ang": 1.691, "bond_order": 0.51, "charge": -0.64, "hydrogen_bonds_accepted": 0, "angle_from_the_leaving_atom": 87}]}, {"point": "saddle 2", "what": "Between the two ends of its descents, Si8–O9 breaks and H22 moves from O13 to O9.", "unstable_mode_per_cm": "50i", "that_mode_mostly_changes": ["Si8–O9"], "free_energy_at_25_C_kJ_per_mol": {"ωB97M-V": 108.4, "PBE0-D3(BJ)": 107.3, "r²SCAN-D4": 100.3, "LC-ωPBE-D3(BJ)": 116.3, "ωB97M-V in C-PCM": 107.9}, "energy_without_thermal_terms_by_ωB97M-V_kJ_per_mol": 45.0, "centre": "Si8", "centre's_charge": 1.99, "centre's_neighbours": [{"atoms": "Si8–O9", "group": "OH₂, which leaves", "length_ang": 2.903, "bond_order": 0.07, "charge": -0.84, "hydrogen_bonds_accepted": 0}, {"atoms": "Si8–O7", "group": "O(Si)", "length_ang": 1.64, "bond_order": 0.71, "charge": -1.01, "hydrogen_bonds_accepted": 0, "angle_from_the_leaving_atom": 74}, {"atoms": "Si8–O10", "group": "O(Si)", "length_ang": 1.655, "bond_order": 0.69, "charge": -1.01, "hydrogen_bonds_accepted": 0, "angle_from_the_leaving_atom": 178}, {"atoms": "Si8–O11", "group": "O(Si)", "length_ang": 1.64, "bond_order": 0.7, "charge": -1.0, "hydrogen_bonds_accepted": 1, "angle_from_the_leaving_atom": 78}, {"atoms": "Si8–F12", "group": "F", "length_ang": 1.573, "bond_order": 0.69, "charge": -0.54, "hydrogen_bonds_accepted": 0, "angle_from_the_leaving_atom": 72}]}, {"point": "the products' complex", "molecules": "Si₄H₃O₆F + OH⁻ + 3 H₂O", "free_energy_at_25_C_kJ_per_mol": {"ωB97M-V": 105.5, "PBE0-D3(BJ)": 102.6, "r²SCAN-D4": 97.1, "LC-ωPBE-D3(BJ)": 111.6, "ωB97M-V in C-PCM": 107.0}, "energy_without_thermal_terms_by_ωB97M-V_kJ_per_mol": 45.5, "centre": "Si8", "centre's_charge": 2.0, "centre's_neighbours": [{"atoms": "Si8–O9", "group": "OH₂, which leaves", "length_ang": 3.418, "bond_order": 0, "charge": -0.87, "hydrogen_bonds_accepted": 0}, {"atoms": "Si8–O7", "group": "O(Si)", "length_ang": 1.637, "bond_order": 0.71, "charge": -1.01, "hydrogen_bonds_accepted": 0}, {"atoms": "Si8–O10", "group": "O(Si)", "length_ang": 1.642, "bond_order": 0.71, "charge": -1.01, "hydrogen_bonds_accepted": 0}, {"atoms": "Si8–O11", "group": "O(Si)", "length_ang": 1.639, "bond_order": 0.71, "charge": -1.0, "hydrogen_bonds_accepted": 1}, {"atoms": "Si8–F12", "group": "F", "length_ang": 1.572, "bond_order": 0.7, "charge": -0.54, "hydrogen_bonds_accepted": 0}]}], "barrier": {"at_25_C_kJ_per_mol": {"ωB97M-V": 110.3, "PBE0-D3(BJ)": 107.3, "r²SCAN-D4": 105.1, "LC-ωPBE-D3(BJ)": 116.3, "ωB97M-V in C-PCM": 111.9}, "range_over_the_methods_kJ_per_mol": 11.2, "that_range_as_percent_of_ωB97M-V's_barrier": 10, "by_ωB97M-V_it_runs": "from intermediate 1 to saddle 2", "its_parts_by_ωB97M-V_kJ_per_mol": {"energy_in_a_vacuum": 167.5, "the_continuum": -40.6, "zero_point_energy": -13.0, "thermal_enthalpy": 1.0, "minus_T_times_entropy": -4.5}, "the_same_rise_by_the_structures'_B3LYP-D4_kJ_per_mol": 104.3}, "rates": [{"celsius": 25, "barrier_by_ωB97M-V_kJ_per_mol": 110.3, "log10_of_the_rate_per_second_with_1_mol_per_L_of_etchant": {"ωB97M-V": -6.5, "PBE0-D3(BJ)": -6.0, "r²SCAN-D4": -5.6, "LC-ωPBE-D3(BJ)": -7.6, "ωB97M-V in C-PCM": -6.8}, "log10_of_the_dilute_rate_constant_from_the_separate_reactants_by_ωB97M-V_L_per_mol_s": -6.2}, {"celsius": 80, "barrier_by_ωB97M-V_kJ_per_mol": 119.5, "log10_of_the_rate_per_second_with_1_mol_per_L_of_etchant": {"ωB97M-V": -4.8, "PBE0-D3(BJ)": -4.6, "r²SCAN-D4": -3.6, "LC-ωPBE-D3(BJ)": -6.0, "ωB97M-V in C-PCM": -4.7}}], "another_path": {"mechanism": "associative: the centre takes a new group, and the bond breaks afterwards", "points": ["the reactants' complex", "saddle 1", "intermediate 1", {"point": "saddle 3", "what": "Between the two ends of its descents, H19 moves from O14 to O9 and H24 moves from O15 to O14.", "unstable_mode_per_cm": "384i", "that_mode_mostly_changes": ["O15–H24", "O14–H24"], "free_energy_at_25_C_kJ_per_mol": {"ωB97M-V": 80.4, "PBE0-D3(BJ)": 72.7, "r²SCAN-D4": 59.6, "LC-ωPBE-D3(BJ)": 81.7, "ωB97M-V in C-PCM": 77.0}, "energy_without_thermal_terms_by_ωB97M-V_kJ_per_mol": 16.0, "note": "By ωB97M-V, with the thermal terms, it lies under a neighbouring minimum, and so is no barrier from that side.", "centre": "Si8", "centre's_charge": 1.92, "centre's_neighbours": [{"atoms": "Si8–O9", "group": "OH₂, which leaves", "length_ang": 1.819, "bond_order": 0.48, "charge": -0.74, "hydrogen_bonds_accepted": 0}, {"atoms": "Si8–O7", "group": "O(Si)", "length_ang": 1.756, "bond_order": 0.58, "charge": -1.03, "hydrogen_bonds_accepted": 0, "angle_from_the_leaving_atom": 172}, {"atoms": "Si8–O10", "group": "O(Si)", "length_ang": 1.687, "bond_order": 0.64, "charge": -1.03, "hydrogen_bonds_accepted": 0, "angle_from_the_leaving_atom": 92}, {"atoms": "Si8–O11", "group": "O(Si)", "length_ang": 1.692, "bond_order": 0.64, "charge": -1.02, "hydrogen_bonds_accepted": 0, "angle_from_the_leaving_atom": 87}, {"atoms": "Si8–F12", "group": "F", "length_ang": 1.633, "bond_order": 0.61, "charge": -0.59, "hydrogen_bonds_accepted": 0, "angle_from_the_leaving_atom": 85}], "other_changing_bonds": [{"atoms": "O9–H19", "length_ang": 1.058, "bond_order": 0.6}, {"atoms": "O14–H19", "length_ang": 1.453, "bond_order": 0.24}, {"atoms": "O14–H24", "length_ang": 1.12, "bond_order": 0.53}, {"atoms": "O15–H24", "length_ang": 1.335, "bond_order": 0.34}]}, {"point": "intermediate 2", "what": "an adduct", "molecules": "Si₄H₅O₇F + OH⁻ + 2 H₂O", "free_energy_at_25_C_kJ_per_mol": {"ωB97M-V": 84.7, "PBE0-D3(BJ)": 77.9, "r²SCAN-D4": 65.5, "LC-ωPBE-D3(BJ)": 86.6, "ωB97M-V in C-PCM": 81.6}, "energy_without_thermal_terms_by_ωB97M-V_kJ_per_mol": 15.9, "centre": "Si8", "centre's_charge": 1.93, "centre's_neighbours": [{"atoms": "Si8–O9", "group": "OH₂, which leaves", "length_ang": 1.825, "bond_order": 0.47, "charge": -0.73, "hydrogen_bonds_accepted": 0}, {"atoms": "Si8–O7", "group": "O(Si)", "length_ang": 1.693, "bond_order": 0.64, "charge": -1.02, "hydrogen_bonds_accepted": 0, "angle_from_the_leaving_atom": 87}, {"atoms": "Si8–O10", "group": "O(Si)", "length_ang": 1.685, "bond_order": 0.64, "charge": -1.03, "hydrogen_bonds_accepted": 0, "angle_from_the_leaving_atom": 92}, {"atoms": "Si8–O11", "group": "O(Si)", "length_ang": 1.753, "bond_order": 0.58, "charge": -1.03, "hydrogen_bonds_accepted": 0, "angle_from_the_leaving_atom": 172}, {"atoms": "Si8–F12", "group": "F", "length_ang": 1.632, "bond_order": 0.61, "charge": -0.59, "hydrogen_bonds_accepted": 0, "angle_from_the_leaving_atom": 85}]}, {"point": "saddle 4", "what": "Between the two ends of its descents, Si4–O15 forms, Si8–O9 breaks and H21 moves from O15 to O13.", "unstable_mode_per_cm": "63i", "that_mode_mostly_changes": ["Si8–O9"], "free_energy_at_25_C_kJ_per_mol": {"ωB97M-V": 113.6, "PBE0-D3(BJ)": 115.8, "r²SCAN-D4": 104.4, "LC-ωPBE-D3(BJ)": 124.4, "ωB97M-V in C-PCM": 113.2}, "energy_without_thermal_terms_by_ωB97M-V_kJ_per_mol": 46.6, "centre": "Si8", "centre's_charge": 1.98, "centre's_neighbours": [{"atoms": "Si8–O9", "group": "OH₂, which leaves", "length_ang": 2.738, "bond_order": 0.1, "charge": -0.82, "hydrogen_bonds_accepted": 0}, {"atoms": "Si8–O7", "group": "O(Si)", "length_ang": 1.663, "bond_order": 0.68, "charge": -1.02, "hydrogen_bonds_accepted": 0, "angle_from_the_leaving_atom": 179}, {"atoms": "Si8–O10", "group": "O(Si)", "length_ang": 1.641, "bond_order": 0.71, "charge": -1.01, "hydrogen_bonds_accepted": 0, "angle_from_the_leaving_atom": 78}, {"atoms": "Si8–O11", "group": "O(Si)", "length_ang": 1.639, "bond_order": 0.71, "charge": -1.01, "hydrogen_bonds_accepted": 0, "angle_from_the_leaving_atom": 76}, {"atoms": "Si8–F12", "group": "F", "length_ang": 1.577, "bond_order": 0.69, "charge": -0.55, "hydrogen_bonds_accepted": 0, "angle_from_the_leaving_atom": 75}], "other_changing_bonds": [{"atoms": "O13–H21", "length_ang": 1.542, "bond_order": 0.21}, {"atoms": "O15–H21", "length_ang": 1.033, "bond_order": 0.65}]}, "the products' complex"], "barrier_at_25_C_kJ_per_mol": {"ωB97M-V": 115.5, "PBE0-D3(BJ)": 115.8, "r²SCAN-D4": 109.2, "LC-ωPBE-D3(BJ)": 124.4, "ωB97M-V in C-PCM": 117.3}}, "other_minima": [{"point": "intermediate 3", "what": "an adduct", "molecules": "Si₄H₆O₈F⁻ + 2 H₂O", "free_energy_at_25_C_kJ_per_mol": {"ωB97M-V": 11.1, "PBE0-D3(BJ)": 21.0, "r²SCAN-D4": 7.6, "LC-ωPBE-D3(BJ)": 20.1, "ωB97M-V in C-PCM": 9.8}, "energy_without_thermal_terms_by_ωB97M-V_kJ_per_mol": -70.9, "centre": "Si8", "centre's_charge": 1.84, "centre's_neighbours": [{"atoms": "Si8–O9", "group": "OH₂, which leaves", "length_ang": 1.993, "bond_order": 0.34, "charge": -0.7, "hydrogen_bonds_accepted": 0}, {"atoms": "Si8–O7", "group": "O(Si)", "length_ang": 1.773, "bond_order": 0.53, "charge": -1.04, "hydrogen_bonds_accepted": 0, "angle_from_the_leaving_atom": 87}, {"atoms": "Si8–O10", "group": "O(Si)", "length_ang": 1.792, "bond_order": 0.53, "charge": -1.03, "hydrogen_bonds_accepted": 0, "angle_from_the_leaving_atom": 83}, {"atoms": "Si8–O11", "group": "O(Si)", "length_ang": 1.767, "bond_order": 0.55, "charge": -1.03, "hydrogen_bonds_accepted": 0, "angle_from_the_leaving_atom": 176}, {"atoms": "Si8–F12", "group": "F", "length_ang": 1.706, "bond_order": 0.5, "charge": -0.65, "hydrogen_bonds_accepted": 0, "angle_from_the_leaving_atom": 85}, {"atoms": "Si8–O13", "group": "OH", "length_ang": 1.74, "bond_order": 0.58, "charge": -0.89, "hydrogen_bonds_accepted": 1, "angle_from_the_leaving_atom": 87}]}, {"point": "intermediate 4", "what": "an adduct", "molecules": "Si₄H₆O₈F⁻ + 2 H₂O", "free_energy_at_25_C_kJ_per_mol": {"ωB97M-V": 11.3, "PBE0-D3(BJ)": 21.2, "r²SCAN-D4": 7.8, "LC-ωPBE-D3(BJ)": 20.4, "ωB97M-V in C-PCM": 10.1}, "energy_without_thermal_terms_by_ωB97M-V_kJ_per_mol": -70.9, "centre": "Si8", "centre's_charge": 1.84, "centre's_neighbours": [{"atoms": "Si8–O9", "group": "OH, which leaves", "length_ang": 1.74, "bond_order": 0.58, "charge": -0.89, "hydrogen_bonds_accepted": 1}, {"atoms": "Si8–O7", "group": "O(Si)", "length_ang": 1.767, "bond_order": 0.55, "charge": -1.03, "hydrogen_bonds_accepted": 0, "angle_from_the_leaving_atom": 96}, {"atoms": "Si8–O10", "group": "O(Si)", "length_ang": 1.792, "bond_order": 0.53, "charge": -1.03, "hydrogen_bonds_accepted": 0, "angle_from_the_leaving_atom": 170}, {"atoms": "Si8–O11", "group": "O(Si)", "length_ang": 1.773, "bond_order": 0.53, "charge": -1.04, "hydrogen_bonds_accepted": 0, "angle_from_the_leaving_atom": 88}, {"atoms": "Si8–F12", "group": "F", "length_ang": 1.705, "bond_order": 0.5, "charge": -0.65, "hydrogen_bonds_accepted": 0, "angle_from_the_leaving_atom": 90}, {"atoms": "Si8–O14", "group": "OH₂", "length_ang": 1.994, "bond_order": 0.34, "charge": -0.7, "hydrogen_bonds_accepted": 0, "angle_from_the_leaving_atom": 87}]}], "net_reaction": {"about": "That bond's reaction with the neutral reagent, between separate molecules in the continuum with no explicit water, each at 1 mol/L but for water, which is pure. Against eight measured equilibria, ωB97M-V's net reactions are 28 kJ/mol (109%) too favourable for the four in which HF replaces a borate's OH, and 6 (47%) off on average for the rest. Against the NBS tables (Wagman et al., J. Phys. Chem. Ref. Data 11, Suppl. 2, 1982), ωB97M-V in SMD hydrates a lone HF 14 kJ/mol (43%) too weakly, and a water 4 kJ/mol (16%) too strongly, which by itself makes the side with HF too high.", "smiles": "F + O[Si]12O[SiH]3O[SiH](O[SiH](O3)O1)O2 >> F[Si]12O[SiH]3O[SiH](O[SiH](O3)O1)O2 + O", "free_energy_at_25_C_kJ_per_mol": {"ωB97M-V": -17.4, "PBE0-D3(BJ)": -16.5, "r²SCAN-D4": -19.9, "LC-ωPBE-D3(BJ)": -15.6, "CCSD(T)": -19.1, "ωB97M-V in C-PCM": -15.6}, "energy_without_thermal_terms_by_ωB97M-V_kJ_per_mol": -26.4}, "other_saddles_or_held_points": {"about": "These are the structures' own B3LYP-D4 energies, with no thermal terms, above the reactants' complex. None is on the paths above.", "list": [{"between": ["intermediate 3", "a side reaction's product"], "is_a_saddle": true, "energy_kJ_per_mol": 18.9, "changing_bonds_ang": ["Si–O 2.67"]}, {"between": ["intermediate 4", "intermediate 1"], "is_a_saddle": true, "energy_kJ_per_mol": 19.1, "changing_bonds_ang": ["Si–O 2.65"]}, {"between": ["the reactants' complex", "an adduct"], "is_a_saddle": true, "energy_kJ_per_mol": 42.4, "changing_bonds_ang": ["Si–O 2.30", "F–H 1.45", "O–H 1.03"]}, {"between": ["intermediate 4", "intermediate 3"], "is_a_saddle": true, "energy_kJ_per_mol": 46.7, "changing_bonds_ang": ["O–H 1.42", "O–H 1.07", "O–H 1.22", "O–H 1.42", "O–H 1.07", "O–H 1.20"]}, {"between": ["an adduct", "a side reaction's product"], "is_a_saddle": true, "energy_kJ_per_mol": 63.7, "changing_bonds_ang": ["Si–O 2.18", "F–H 0.99", "O–H 1.48"]}, {"between": ["intermediate 1", "a side reaction's product"], "is_a_saddle": true, "energy_kJ_per_mol": 65.0, "changing_bonds_ang": ["Si–O 1.82", "O–H 1.28", "O–H 1.36", "O–H 1.14", "O–H 1.09"]}, {"between": ["intermediate 3", "an adduct"], "is_a_saddle": true, "energy_kJ_per_mol": 67.0, "changing_bonds_ang": ["Si–F 2.09", "F–H 1.18", "O–H 1.03", "O–H 1.17", "O–H 1.55"]}]}, "starts_in_the_search": 24895, "series": ["Si–OH on a siloxane cage, in which what changes is the cage", "Si–OH at a corner of the cage Si₄O₆, whose other corners bear H with each etchant"], "structures_ang": {"the separate cluster": ["O -0.024 -1.476 2.688", "Si -0.026 -0.721 1.277", "O 0.973 0.590 1.333", "Si 1.116 1.520 -0.035", "O 1.568 0.453 -1.224", "Si 0.613 -0.879 -1.489", "O -0.903 -0.265 -1.765", "Si -1.562 0.739 -0.619", "O -0.441 1.946 -0.420", "O -1.494 -0.132 0.792", "O 0.506 -1.619 -0.007", "H -0.549 -2.275 2.850", "H 2.018 2.651 0.117", "H 1.099 -1.751 -2.548", "H -2.894 1.219 -0.951"], "the reactants' complex": ["O 0.976 2.059 0.452", "Si 0.893 1.145 1.833", "O -0.290 1.864 2.748", "Si -1.789 2.070 2.066", "O -1.502 2.911 0.664", "Si -0.418 2.278 -0.421", "O -0.975 0.747 -0.725", "Si -1.235 -0.284 0.559", "O -1.783 -1.714 0.160", "O 0.231 -0.296 1.351", "O -2.241 0.555 1.567", "F -0.374 -3.039 -1.304", "O 2.589 -0.587 -1.755", "O 1.799 -2.531 0.164", "O 0.041 -0.975 -2.952", "H 2.167 1.006 2.523", "H -2.753 2.709 2.949", "H -0.241 3.089 -1.616", "H 1.410 -1.886 0.780", "H 2.449 -1.254 -1.048", "H 1.751 -0.639 -2.265", "H 1.030 -2.814 -0.392", "H -1.210 -2.330 -0.476", "H -0.114 -1.798 -2.425", "H -0.411 -0.284 -2.436"], "saddle 1": ["O -0.806 -0.294 -2.947", "Si -0.233 1.258 -3.102", "O 1.404 1.129 -2.839", "Si 1.874 0.482 -1.382", "O 1.133 -1.001 -1.326", "Si -0.518 -1.063 -1.499", "O -1.120 -0.041 -0.353", "Si -0.537 1.508 -0.240", "O -1.299 2.615 0.659", "O -0.824 2.075 -1.803", "O 1.120 1.406 -0.243", "F -0.211 0.847 2.060", "O -1.890 -1.077 2.567", "O 0.056 -2.791 1.410", "O 1.882 -0.707 1.960", "H -0.558 1.863 -4.387", "H 3.320 0.414 -1.223", "H -1.073 -2.406 -1.465", "H -1.182 2.386 1.602", "H -1.282 -0.310 2.368", "H -2.642 -0.955 1.970", "H -0.716 -2.311 1.781", "H 0.789 -2.151 1.546", "H 1.122 -0.063 2.015", "H 2.190 -0.812 2.872"], "intermediate 1": ["O -0.523 2.578 -2.158", "Si -0.233 0.947 -2.348", "O 1.407 0.783 -2.079", "Si 1.900 1.215 -0.556", "O 1.415 2.797 -0.392", "Si -0.189 3.167 -0.644", "O -1.028 2.245 0.415", "Si -0.697 0.606 0.669", "O -1.835 -0.566 1.030", "O -0.956 0.202 -1.101", "O 0.987 0.355 0.502", "F -0.518 0.838 2.335", "O -0.867 -2.630 2.615", "O -0.221 -2.594 -1.331", "O 1.408 -2.464 1.004", "H -0.616 0.475 -3.676", "H 3.334 1.043 -0.357", "H -0.459 4.595 -0.523", "H 0.379 -2.661 -0.556", "H -1.290 -1.881 2.132", "H -0.761 -2.312 3.524", "H 1.441 -1.494 0.891", "H 0.680 -2.596 1.654", "H -0.538 -1.670 -1.291", "H -2.219 -0.977 0.241"], "saddle 2": ["O 1.597 2.977 -0.364", "Si 0.108 3.420 0.225", "O -0.977 2.677 -0.789", "Si -0.879 1.034 -0.973", "O 0.693 0.756 -1.441", "Si 1.930 1.361 -0.509", "O 1.648 0.734 1.005", "Si 0.158 0.960 1.653", "O 0.586 -1.911 1.673", "O -0.034 2.604 1.661", "O -0.960 0.433 0.576", "F -0.029 0.461 3.133", "O -0.635 -2.926 -0.399", "O 0.762 -2.080 -2.447", "O -2.859 -1.901 0.540", "H -0.078 4.858 0.338", "H -1.870 0.469 -1.872", "H 3.256 1.065 -1.026", "H 1.520 -1.838 1.431", "H 0.220 -2.421 -1.658", "H -0.629 -3.893 -0.362", "H 0.141 -2.329 0.859", "H 0.894 -1.138 -2.255", "H -2.025 -2.336 0.161", "H -2.537 -1.036 0.838"], "the products' complex": ["O 1.661 3.021 -0.391", "Si 0.192 3.490 0.220", "O -0.924 2.745 -0.756", "Si -0.841 1.102 -0.952", "O 0.715 0.814 -1.459", "Si 1.977 1.403 -0.552", "O 1.714 0.775 0.967", "Si 0.251 1.054 1.648", "O 0.756 -2.327 1.633", "O 0.073 2.686 1.674", "O -0.881 0.498 0.602", "F 0.106 0.447 3.091", "O -0.595 -2.940 -0.519", "O 0.687 -1.972 -2.587", "O -2.728 -1.869 0.573", "H 0.022 4.929 0.331", "H -1.862 0.544 -1.822", "H 3.290 1.096 -1.095", "H 0.230 -2.587 0.802", "H 0.189 -2.355 -1.787", "H -0.674 -3.901 -0.606", "H 0.093 -2.277 2.336", "H 0.851 -1.047 -2.347", "H -1.930 -2.315 0.132", "H -2.369 -1.015 0.863"], "saddle 3": ["O 2.561 -0.957 1.781", "Si 2.018 -0.504 0.281", "O 1.330 -1.881 -0.351", "Si 0.153 -2.660 0.531", "O 0.854 -2.951 2.005", "Si 1.394 -1.584 2.796", "O 0.158 -0.530 2.760", "Si -0.642 0.030 1.301", "O -1.678 0.631 -0.069", "O 0.773 0.535 0.533", "O -1.017 -1.538 0.784", "F -1.485 1.088 2.215", "O -1.448 3.108 -0.815", "O -1.039 -0.117 -2.370", "O -0.242 2.145 -2.873", "H 3.072 0.041 -0.567", "H -0.329 -3.872 -0.120", "H 1.921 -1.886 4.122", "H -1.422 0.220 -1.010", "H -0.948 2.808 -1.666", "H -0.803 3.611 -0.295", "H -1.644 1.633 -0.232", "H -0.278 -0.715 -2.366", "H -0.653 0.893 -2.662", "H -0.606 2.454 -3.714"], "intermediate 2": ["O 1.929 0.587 1.163", "Si 2.020 0.395 -0.488", "O 3.082 -0.860 -0.705", "Si 2.666 -2.284 0.058", "O 2.652 -1.890 1.679", "Si 1.538 -0.734 2.097", "O 0.091 -1.258 1.528", "Si -0.199 -1.434 -0.130", "O -1.723 -0.466 0.134", "O 0.545 -0.161 -0.946", "O 1.119 -2.569 -0.347", "F -1.168 -2.451 -0.961", "O -2.191 2.859 -0.992", "O -1.411 1.849 1.193", "O -2.791 0.597 -1.915", "H 2.426 1.613 -1.177", "H 3.600 -3.365 -0.240", "H 1.534 -0.434 3.523", "H -2.213 -0.149 -0.718", "H -1.469 3.245 -1.509", "H -1.564 0.404 0.656", "H -0.475 2.050 1.341", "H -1.676 2.334 0.299", "H -2.564 1.579 -1.583", "H -3.757 0.541 -1.962"], "saddle 4": ["O -2.966 -0.992 -0.287", "Si -1.656 -0.136 -0.840", "O -1.312 0.935 0.375", "Si -1.051 0.367 1.910", "O -2.414 -0.528 2.245", "Si -2.823 -1.741 1.189", "O -1.460 -2.673 1.058", "Si -0.036 -1.933 0.622", "O 2.315 -0.700 -0.046", "O -0.403 -1.227 -0.813", "O 0.148 -0.772 1.764", "F 1.041 -3.084 0.590", "O 1.054 2.439 -1.549", "O 1.930 0.291 -2.624", "O 1.709 1.870 0.871", "H -1.861 0.480 -2.141", "H -0.782 1.394 2.902", "H -4.010 -2.485 1.583", "H 2.207 -0.477 -1.001", "H 1.522 3.206 -1.908", "H 1.464 2.158 -0.090", "H 1.561 1.180 -2.234", "H 1.178 -0.128 -3.067", "H 2.492 2.392 1.098", "H 2.151 0.167 0.393"], "intermediate 3": ["O -1.625 -0.134 -2.348", "Si -0.655 -1.487 -2.465", "O 0.667 -0.966 -3.339", "Si 1.534 0.261 -2.612", "O 0.432 1.506 -2.472", "Si -0.907 1.141 -1.545", "O -0.371 0.575 -0.134", "Si 0.769 -0.757 0.127", "O -0.518 -1.465 1.473", "O -0.135 -1.841 -0.979", "O 1.906 -0.229 -1.119", "F 1.745 -2.088 0.561", "O 1.475 0.173 1.417", "O 0.270 2.117 2.736", "O -1.818 0.394 2.839", "H -1.348 -2.579 -3.149", "H 2.682 0.657 -3.428", "H -1.813 2.285 -1.444", "H -1.024 -0.767 1.992", "H -1.184 -1.999 1.010", "H 2.134 -0.328 1.915", "H 0.124 2.855 2.125", "H -1.131 1.111 2.876", "H -1.972 0.137 3.761", "H 0.764 1.427 2.203"], "intermediate 4": ["O 0.004 -2.800 -2.160", "Si -1.361 -2.197 -1.413", "O -1.156 -2.597 0.194", "Si 0.195 -1.910 0.891", "O 1.469 -2.528 0.007", "Si 1.436 -2.138 -1.615", "O 1.303 -0.533 -1.726", "Si 0.049 0.469 -0.987", "O 1.132 1.684 -0.371", "O -1.294 -0.589 -1.523", "O 0.133 -0.327 0.596", "F -0.163 1.386 -2.409", "O -1.221 2.088 2.344", "O -1.442 1.567 -0.246", "O 1.479 2.262 2.186", "H -2.577 -2.800 -1.959", "H 0.305 -2.267 2.305", "H 2.585 -2.705 -2.321", "H 1.246 2.421 -0.985", "H -1.583 2.954 2.584", "H -1.375 1.764 0.738", "H 1.408 2.018 1.217", "H -2.271 1.076 -0.372", "H 1.935 1.516 2.603", "H -0.235 2.183 2.422"]}, "run_times": ["search by a learned potential (OrbMol-v2) plus a model of solvation, 3 runs (25 atoms): 616 to 750 s each on 32 vCPUs (AMD EPYC).", "convergence of saddles, with the descents to their ends, by B3LYP-D4 in C-PCM water, in PySCF, 21 runs (25 atoms): 89 to 1,743 s each on 16 vCPUs (AMD EPYC, Intel Xeon).", "relaxation of the lowest candidates by B3LYP-D4 in C-PCM water, in PySCF, 10 runs (25 atoms): 62 to 775 s each on 16 vCPUs (AMD EPYC, Intel Xeon).", "vibrations by B3LYP-D4 in C-PCM water, in PySCF, 10 runs (25 atoms): 467 to 992 s each on 32 vCPUs (AMD EPYC, Intel Xeon).", "def2-TZVPD single points in PySCF, in four functionals in SMD water, and in ωB97M-V also in C-PCM and a vacuum, 11 runs (25 atoms): 665 to 991 s each on 8 vCPUs (AMD EPYC, Intel Xeon).", "search by a learned potential (OrbMol-v2) plus a model of solvation, 4 runs (10 to 15 atoms): 17 to 170 s each on 16 vCPUs (AMD EPYC, Intel Xeon).", "relaxation of the lowest candidates by B3LYP-D4 in C-PCM water, in PySCF, 2 runs (14 to 15 atoms): 42 to 135 s each on 8 vCPUs (AMD EPYC).", "vibrations by B3LYP-D4 in C-PCM water, in PySCF, 2 runs (14 to 15 atoms): 225 to 245 s each on 16 vCPUs (AMD EPYC).", "relaxation of the lowest candidates by B3LYP-D4 in C-PCM water, in PySCF, 3 runs (2 to 10 atoms): 12 to 149 s each on 4 vCPUs (AMD EPYC, Intel Xeon).", "vibrations by B3LYP-D4 in C-PCM water, in PySCF, 3 runs (2 to 10 atoms): 7 to 75 s each on 4 vCPUs (AMD EPYC, Intel Xeon).", "search by a learned potential (OrbMol-v2) plus a model of solvation, 2 runs (2 to 3 atoms): 10 to 11 s each on 4 vCPUs (AMD EPYC).", "def2-TZVPD single points in PySCF, in four functionals in SMD water, and in ωB97M-V also in C-PCM and a vacuum, 5 runs (2 to 15 atoms): 11 to 479 s each on 4 vCPUs (AMD EPYC, Intel Xeon)."]}